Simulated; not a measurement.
{"formula": "La8RuGe2", "space_group": "C2/m", "property": "Bader charges", "method": {"name": "r²SCAN, with Bader's analysis of the density", "program": "our DFT code", "known_error": "In our tests on over 100 crystals, our DFT code's and VASP's mean charges of an element differed by 0.01 e in the median, and by about 0.3 e at most, in perchlorates, where our DFT code's match a calculation with all the electrons."}, "notes": ["Sites are numbered by element in the order of the structure's list, and are given only where an element's atoms differ by 0.05 e or more.", "A Bader charge is not an oxidation state: in a salt it's usually smaller, and in an alloy it also counts how the atoms share the space.", "Our own script averages the atoms' charges, and gives any maximum of the density on a bond between two like atoms of a non-metal or metalloid to those atoms.", "Electrons between the atoms, as in an electride, count as an atom's unless the density has a maximum there."], "caution": "The crystal's structure or ground state is in some doubt; see the notes after the results.", "structure": {"cell": {"a": 18.679, "b": 4.497, "c": 8.302, "beta": 98}, "sites": [["La", "4i", 0.0935, 0, 0.5021], ["La", "4i", 0.155, 0, 0.0015], ["La", "4i", 0.2836, 0, 0.6485], ["La", "4i", 0.4947, 0, 0.2119], ["Ru", "2a", 0, 0, 0], ["Ge", "4i", 0.3225, 0, 0.2636]], "relaxed_in": "r²SCAN", "starting_structure": "a calculated one from the Alexandria database"}, "values": {"mean_charges_e": {"La": 0.71, "Ru": -1.96, "Ge": -1.86}, "charges_of_unlike_sites_e": {"La1": 0.41, "La2": 1.1, "La3": 0.52, "La4": 0.81}, "mean_basin_volumes_Å3": {"La": 30.4, "Ru": 33.3, "Ge": 34.2}}, "ground_state": {"method": "r²SCAN", "program": "our DFT code", "energy_above_hull_meV_per_atom": 94, "magnetic_order": "antiferromagnetic", "kind_of_order_is_decided_in_this_method": false}, "notes_on_the_results": {"notes": ["The remaining notes are on the crystal's structure and ground state.", "Started from a learned potential's guess instead, DFT relaxes the crystal into another form, with space group C2/m and 33.43 Å³ per atom, which is 25 meV per atom lower, and which the energy above the hull doesn't count.", "The magnetic order is undecided, since the lowest states are too close to rank with confidence. DFT often gives a metal weak moments that the real one lacks, so this one's may not be real."]}, "run_times": {"this_property": ["Our DFT code, r²SCAN single point with Bader charges (22 atoms, 144 k-points, spin-polarised): 4.6 min on 16 vCPUs (AMD EPYC)."]}}